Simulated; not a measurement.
{"formula": "C16H16ClMnN2O3", "space_group": "P2_1", "property": "magnetic ground state among collinear orders", "method": {"name": "r²SCAN+rVV10", "program": "dft", "known_error": "On insulators without a U in our tests, it told rightly whether a magnet has a net moment or is an antiferromagnet in 124 of 135, missed measured ordered moments by 0.4 μB on average, and gave an order to 9 of 22 that really have none. Its competing phases and elements may have used any of our builds. Put on one zero, their energies agreed within 0.13 meV per atom in nine of ten, but about one magnetic run in fifty ended in another state."}, "notes": ["The moments are spins alone, and a site's is that within a sphere whose radius is about 0.4 of its atom's shortest bond.", "A label such as N1 counts that element's sites, in the structure's order.", "Without a U, the gap in r²SCAN+rVV10 of a compound with moments on an open d shell can be several times too narrow."], "caution": "Some of these results are doubtful; see the notes after them.", "values": {"magnetic_order": "antiferromagnetic", "kind_of_order_is_decided_in_this_method": true, "net_moment_μB_per_formula_unit": 0.0, "site_moments_μB": {"N1": [0.03, -0.03], "N2": [0.03, -0.03], "Mn": [3.2, -3.2], "Cl": [0.09, -0.09]}, "list_of_orders": [{"order": "spins opposed in all of the Mn–Mn pairs at 5.85 Å, none at 7.40 Å and all at 9.30 Å", "energy_meV_per_magnetic_atom": -1.2}, {"order": "the ground state's order (spins opposed in all of the Mn–Mn pairs at 5.85 Å, all at 7.40 Å and all at 9.30 Å)", "energy_meV_per_magnetic_atom": -1.0}, {"order": "spins opposed in all of the Mn–Mn pairs at 5.85 Å, none at 7.40 Å and none at 9.30 Å", "energy_meV_per_magnetic_atom": -1.0}, {"order": "spins opposed in all of the Mn–Mn pairs at 5.85 Å, all at 7.40 Å and none at 9.30 Å", "energy_meV_per_magnetic_atom": -0.9}, {"order": "parallel spins", "energy_meV_per_magnetic_atom": 0}]}, "structure": {"cell": {"a": 10.218, "b": 6.585, "c": 11.558, "beta": 104.72}, "sites": [["N", "2a", 0.1078, -0.0031, 0.283], ["N", "2a", 0.3076, 0.0458, 0.474], ["H", "2a", 0.0037, 0.8572, 0.1293], ["H", "2a", 0.0554, 0.5572, 0.5263], ["H", "2a", 0.0566, 0.0371, 0.5855], ["H", "2a", 0.1235, 0.7509, 0.397], ["H", "2a", 0.1393, 0.5079, 0.0367], ["H", "2a", 0.1561, 0.1449, 0.8128], ["H", "2a", 0.1758, 0.6959, 0.2657], ["H", "2a", 0.2391, 0.7066, 0.667], ["H", "2a", 0.289, 0.7866, 0.132], ["H", "2a", 0.2939, 0.1086, 0.0218], ["H", "2a", 0.3616, 0.6749, 0.8794], ["H", "2a", 0.3703, 0.7426, 0.4567], ["H", "2a", 0.3789, 0.9135, 0.3386], ["H", "2a", 0.4415, 0.9368, 0.625], ["H", "2a", 0.4848, 0.3567, 0.9553], ["H", "2a", 0.4893, 0.0747, 0.8132], ["Mn", "2a", 0.1679, 0.2359, 0.3853], ["C", "2a", 0.021, -0.002, 0.1806], ["C", "2a", 0.0572, 0.6704, 0.8722], ["C", "2a", 0.0618, 0.8529, 0.8073], ["C", "2a", 0.1406, 0.6497, 0.9888], ["C", "2a", 0.1499, 0.008, 0.8634], ["C", "2a", 0.1768, 0.811, 0.3338], ["C", "2a", 0.2248, 0.8053, 0.0425], ["C", "2a", 0.2286, 0.9855, 0.9793], ["C", "2a", 0.2936, 0.5682, 0.7001], ["C", "2a", 0.2907, 0.4087, 0.6187], ["C", "2a", 0.32, 0.8684, 0.4013], ["C", "2a", 0.3626, 0.5493, 0.819], ["C", "2a", 0.3637, 0.2277, 0.6615], ["C", "2a", 0.3726, 0.0595, 0.5849], ["C", "2a", 0.4317, 0.3704, 0.8618], ["C", "2a", 0.433, 0.2131, 0.7832], ["O", "2a", 0.0081, 0.3789, 0.3044], ["O", "2a", 0.0355, 0.1075, 0.5088], ["O", "2a", 0.222, 0.4354, 0.5071], ["Cl", "2a", 0.3105, 0.3463, 0.2529]], "relaxed_in": "r²SCAN+rVV10", "starting_structure": "a measured one from the Crystallography Open Database"}, "ground_state": {"method": "r²SCAN+rVV10", "program": "dft", "energy_above_hull_meV_per_atom": 183}, "notes_on_the_results": {"notes": ["By their coarse meshes of k-points, the list's energies can be several meV off.", "Spins are opposed in all of the Mn–Mn pairs at 5.85 Å and in none at 6.58 Å. The spins form alternating (1 0 −1) layers, 3.7 to 4.8 Å apart.", "This is the lowest state found from nine collinear starts. The list's distances and energies, per Mn, are from rougher runs with fewer k-points, on the structure relaxed from parallel spins. With the full k-points, and relaxed only where that promised a gain, this state lies 1.0 meV per Mn below parallel spins. Relaxing this order promised next to no gain, so its structure is the one to which the parallel start relaxed. The order that is lowest in the list has no final run to set against this one, so the pattern of the opposed spins is in doubt. The list leaves out further states, from −0.6 up."]}}